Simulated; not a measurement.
{"formula": "Cu2CdGeTe3S", "space_group": "Cm", "property": "phonon spectrum", "method": {"name": "harmonic phonons by finite displacements in r²SCAN+rVV10", "program": "The DFT code for the forces and phonopy 4.13 for the dynamical matrices, with our own scripts for the force constants, their interpolation and the sums", "known_error": "In our tests of r²SCAN on insulators without moments, the highest optical frequency at Γ, without any longitudinal shift, was typically 1.3% from the measured one (91 crystals) and the entropy at 298 K 1.2% (62), with nine in ten within about 6 and 4%, but one soft polar mode was 30% too low. Those tests had phonopy's usual interpolation, and not this one, which hasn't been tested against measurement. It's least sure for the softest sound waves, which it can make too stiff or too soft, and so for the displacements, above all in layers, chains or molecules."}, "notes": ["The force constants are from frozen waves at 6 distinct wavevectors, on a superlattice that is at least 11 Å across.", "The band gap in r²SCAN+rVV10 is too small for Born charges, so the LO–TO splitting is left out near Γ, and the top of each band of modes may be too low. So may the highest frequency, and any gap between the bands may be too wide or not be real.", "The sums over the modes are given whether or not the crystal survives to each temperature, and leave out anharmonicity and thermal expansion.", "An instability between the calculated wavevectors could be missed, as could a weak one to a uniform strain.", "The Debye temperature is that of a Debye spectrum with the same mean frequency, and can lie far from the usual one, which rests on the sound waves.", "Wavevectors q are in the reciprocal axes of the conventional cell. After ≡ comes the shortest equivalent one.", "The values leave out spin–orbit coupling.", "The remaining notes are on the crystal's structure and ground state.", "The ground state's two gaps alone don't show whether spin–orbit coupling has inverted the bands.", "r²SCAN+rVV10 puts Cu's and Ag's filled d levels too high, so such a compound's gap is typically 0.6 to 1.1 eV too narrow, and can close."], "caution": "Some of these results are doubtful; see the notes after them.", "structure": {"cell": {"a": 8.445, "b": 8.477, "c": 7.086, "beta": 125.56}, "sites": [["Cu", "4b", 0, 0.2242, 0], ["Cd", "2a", 0.4713, 0, 0.4572], ["Ge", "2a", 0.0076, 0, 0.4664], ["Te", "2a", 0.6253, 0, 0.1921], ["Te", "4b", 0.1309, 0.2377, 0.7524], ["S", "2a", 0.0962, 0, 0.2144]], "relaxed_in": "r²SCAN+rVV10", "starting_structure": "a calculated one from the Open Quantum Materials Database"}, "values": {"has_imaginary_modes": false, "highest_frequency_cm-1": 326, "optical_frequencies_at_gamma_cm-1": [45, 46, 67, 68, 80, 85, 127, 136, 136, 149, 155, 155, 158, 162, 172, 177, 220, 225, 266, 281, 318], "frequencies_at_zone_boundary_cm-1": {"q = (1, 0, 1/2)": [36, 39, 42, 45, 47, 53, 66, 74, 113, 127, 130, 131, 144, 149, 156, 162, 164, 172, 180, 226, 226, 267, 288, 324], "q = (1, 0, 0) ≡ (0, 1, 0)": [36, 38, 41, 46, 46, 54, 72, 75, 119, 122, 123, 136, 148, 148, 153, 163, 169, 173, 183, 220, 225, 268, 283, 320], "q = (0, 0, 1/2)": [38, 40, 45, 47, 56, 60, 65, 71, 94, 110, 137, 141, 142, 149, 160, 161, 164, 172, 185, 224, 226, 268, 287, 326], "q = (1/2, 1/2, 1/2)": [41, 44, 55, 57, 61, 68, 74, 79, 102, 110, 126, 133, 138, 148, 150, 160, 169, 173, 182, 220, 224, 269, 288, 326], "q = (1/2, 1/2, 0)": [42, 45, 54, 57, 60, 68, 78, 80, 99, 106, 123, 132, 140, 148, 157, 159, 171, 173, 179, 222, 224, 271, 286, 320]}, "dispersion_cm-1": {"(ζ, 0, 0)": {"ζ = 0": [0, 0, 0, 45, 46, 67, 68, 80, 85, 127, 135, 136, 149, 155, 155, 158, 162, 172, 177, 220, 225, 266, 281, 318], "ζ = 1/4*": [22, 24, 45, 45, 54, 63, 66, 78, 83, 127, 132, 134, 151, 153, 154, 157, 167, 172, 177, 222, 225, 267, 283, 319], "ζ = 1/2*": [35, 38, 45, 54, 56, 66, 74, 77, 89, 125, 127, 128, 150, 151, 153, 158, 172, 172, 179, 223, 225, 269, 285, 320], "ζ = 3/4*": [37, 42, 43, 49, 54, 59, 71, 72, 115, 122, 123, 131, 149, 149, 153, 160, 171, 173, 181, 222, 225, 269, 284, 320], "ζ = 1": [36, 38, 41, 46, 46, 54, 72, 75, 119, 122, 123, 136, 148, 148, 153, 163, 169, 173, 183, 220, 225, 268, 283, 320]}, "(0, ζ, 0)": {"ζ = 0": [0, 0, 0, 45, 46, 67, 68, 80, 85, 127, 135, 136, 149, 155, 155, 158, 162, 172, 177, 220, 225, 266, 281, 318], "ζ = 1/4*": [17, 21, 38, 46, 50, 65, 70, 79, 85, 125, 132, 138, 146, 154, 155, 159, 164, 172, 177, 221, 224, 266, 282, 319], "ζ = 1/2*": [30, 40, 46, 48, 60, 67, 72, 77, 87, 122, 130, 137, 143, 151, 156, 162, 166, 173, 179, 222, 223, 268, 284, 320], "ζ = 3/4*": [37, 42, 45, 48, 54, 57, 66, 80, 104, 121, 131, 134, 145, 149, 155, 163, 168, 173, 181, 221, 224, 268, 284, 320], "ζ = 1": [36, 38, 41, 46, 46, 54, 72, 75, 119, 122, 123, 136, 148, 148, 153, 163, 169, 173, 183, 220, 225, 268, 283, 320]}, "(0, 0, ζ)": {"ζ = 0": [0, 0, 0, 45, 46, 67, 68, 80, 85, 127, 135, 136, 149, 155, 155, 158, 162, 172, 177, 220, 225, 266, 281, 318], "ζ = 1/8*": [15, 15, 26, 45, 46, 65, 67, 78, 84, 127, 136, 137, 149, 152, 156, 159, 162, 171, 178, 221, 225, 266, 282, 319], "ζ = 1/4*": [28, 29, 45, 45, 51, 62, 65, 74, 81, 125, 138, 139, 146, 149, 158, 160, 162, 172, 181, 222, 225, 267, 284, 322], "ζ = 3/8*": [36, 38, 45, 46, 57, 60, 69, 70, 84, 118, 138, 141, 142, 149, 159, 161, 163, 172, 184, 223, 226, 268, 286, 325], "ζ = 1/2": [38, 40, 45, 47, 56, 60, 65, 71, 94, 110, 137, 141, 142, 149, 160, 161, 164, 172, 185, 224, 226, 268, 287, 326]}}, "density_of_states": {"bin_width_cm-1": 20, "percent_of_modes": [0, 4, 16, 13, 2, 4, 11, 15, 11, 3, 0, 8, 0, 4, 4, 0, 4]}, "mean_frequency_cm-1": 140, "mean_frequency_by_element_cm-1": {"Cu": 122, "Cd": 95, "Ge": 181, "Te": 116, "S": 257}, "debye_temperature_of_the_mean_frequency_K": 270, "widest_gap_cm-1": 40, "branch_groups": [{"branches": 19, "range_cm-1": [0, 185], "kinetic_energy_percent": {"Te": 44, "Cu": 30, "Cd": 15}}, {"branches": 2, "range_cm-1": [220, 226], "kinetic_energy_percent": {"Ge": 68, "Te": 27}}, {"branches": 1, "range_cm-1": [266, 271], "kinetic_energy_percent": {"S": 84}}, {"branches": 1, "range_cm-1": [281, 288], "kinetic_energy_percent": {"S": 82, "Cu": 15}}, {"branches": 1, "range_cm-1": [318, 326], "kinetic_energy_percent": {"S": 74, "Ge": 25}}], "zero_point_energy_meV_per_atom": 26.1, "vibrational_free_energy_meV_per_atom": {"50 K": 25, "100 K": 19, "200 K": -6, "298 K": -42, "600 K": -196, "1000 K": -460}, "vibrational_entropy_J_per_K_mol_atoms": {"50 K": 6.7, "100 K": 16.4, "200 K": 30.5, "298 K": 39.8, "600 K": 56.8, "1000 K": 69.4}, "isochoric_heat_capacity_J_per_K_mol_atoms": {"50 K": 10.2, "100 K": 17.7, "200 K": 22.5, "298 K": 23.8, "600 K": 24.6, "1000 K": 24.8}, "isochoric_specific_heat_at_298_K_J_per_g_K": 0.261, "mean_on_site_force_constant_N_per_m": {"Cu": 67, "Cd": 78, "Ge": 166, "Te": 125, "S": 136}, "rms_displacement_along_one_axis_at_298_K_Å": {"Cu": 0.134, "Cd": 0.132, "Ge": 0.1, "Te": 0.107, "S": 0.106}, "rms_displacement_along_one_axis_at_0_K_Å": {"Cu": 0.053, "Cd": 0.047, "Ge": 0.043, "Te": 0.04, "S": 0.052}, "rms_displacement_by_axis_at_298_K_Å": {"Cu": {"a": 0.132, "b": 0.132, "c": 0.135}, "Cd": {"a": 0.131, "b": 0.13, "c": 0.136}, "Ge": {"a": 0.103, "b": 0.102, "c": 0.097}, "Te": {"a": 0.109, "b": 0.106, "c": 0.109}, "S": {"a": 0.104, "b": 0.109, "c": 0.1}}}, "ground_state": {"method": "r²SCAN+rVV10", "program": "dft", "energy_above_hull_meV_per_atom": 34, "magnetic_order": "none"}, "notes_on_the_results": {"notes": ["For the interpolation, each force constant is shared among its pair's periodic images, with weights that fall as the seventh power of their distance, and the shares are then adjusted to meet Born and Huang's conditions of rotational invariance and zero stress. That leaves the modes at the superlattice's own wavevectors as they were calculated.", "With so small a gap the electrons are smeared by 0.15 eV, as a metal's are, which can put some of them across it.", "The zone's boundary is listed only where a wave doubles the cell. The softest mode there has 61% of its kinetic energy on Te and 38% on Cu, and moves the atoms mostly along a. Cu moves furthest.", "The dispersion's lines are in the reciprocal axes of the conventional cell, and run from Γ up to the wave that doubles the primitive cell. A point with * is interpolated, which is least sure for the lowest branches, and can make a real mode imaginary, or an imaginary one real. Without the LO–TO splitting, its longitudinal modes may be too low at ζ = 0, and any interpolated point is less sure."]}, "run_times": {"this_property": ["r²SCAN+rVV10 single point, 121 runs: from 27 s (8 atoms, 480 k-points) to 2.2 min (16 atoms, 240 k-points) on 16 vCPUs (AMD EPYC), summing to 2.1 h.", "phonopy, phonon spectrum and thermal properties from given force constants (8 atoms): 1 s on 4 vCPUs (Intel Xeon).", "phonopy, phonon spectrum and thermal properties from given force constants (8 atoms): 1 s on 1 vCPU (Intel Xeon).", "phonopy, phonon density of states from given force constants (8 atoms): 1 s on 1 vCPU (Intel Xeon).", "phonopy, phonon dispersion from given force constants (8 atoms): 1 s on 1 vCPU (Intel Xeon).", "Together these used 34 vCPU-hours."]}}